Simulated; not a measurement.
{"formula": "NbCo3In2", "space_group": "P4/mmm", "property": "magnetic moments under pressure", "method": {"name": "r²SCAN, from cells of slightly less and more volume with the shape and atoms relaxed, at 0 K", "program": "dft", "known_error": "In our tests of r²SCAN on three strongly magnetic metals, the net moment's fall with pressure was within 12% of the measured one in two of them, but three times too small in YFe₂, and in 29 crystals whose d ln m/d ln V was 1 or more, another meta-GGA found no magnetic order in half, and typically differed by a factor of two in the rest."}, "notes": ["The remaining notes are on the crystal's structure and ground state.", "r²SCAN puts the magnetic metals Cr, Fe and Co too low in energy beside many of their compounds, so one that has been made can seem unstable, most of all where that element is among its competing phases.", "r²SCAN can give a metal moments that are too large, or that the real one lacks, and can choose the wrong order."], "values": {"log_moment_slope_with_log_volume": 1.47, "hydrostatic_bulk_modulus_GPa": 130}, "structure": {"cell": {"a": 3.108, "c": 9.405}, "sites": [["Nb", "1a", 0, 0, 0], ["Co", "1d", 0.5, 0.5, 0.5], ["Co", "2h", 0.5, 0.5, 0.1529], ["In", "2g", 0, 0, 0.329]], "relaxed_in": "r²SCAN", "starting_structure": "a guess, made by putting other elements into a known structure and scaling its cell"}, "ground_state": {"method": "r²SCAN", "program": "dft", "energy_above_hull_meV_per_atom": 116, "magnetic_order": "antiferromagnetic"}, "notes_on_the_results": {"notes": ["With 2% less and more volume (steps of 0.02 in ln V), and the shape and atoms relaxed, in the same magnetic order, the pressure changes by +2.74 and −2.48 GPa, which is a bulk modulus of 130 GPa. Each 1% of volume changes a by 0.30% and c by 0.39%.", "The integral of the spin density's size, which is 0.83 μB per atom, changes by −3.01% when squeezed and by +2.87% when stretched, so d ln m/d ln V is 1.47."]}, "run_times": {"this_property": ["r²SCAN relaxation in a fixed cell, 5 runs (12 atoms, 512 k-points, spin-polarised): from 23 s (2 steps) to 39 s (4 steps) on 16 vCPUs (AMD EPYC), summing to 2.5 min."]}}